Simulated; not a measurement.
{"step": "Mo(CH2CHCH2)Cp(CO)2* → Mo(CH2CHCH2)(CO)2* + (Cp)*", "covered_by": "NH*, 16 in the cell, or 9.1 a nm²", "abbreviations": {"Cp": "cyclopentadienyl, C5H5"}, "face": "Mo(110)", "about": "Part of a network of reactions for the thermal atomic layer deposition of Mo on itself. The slab was cut from the crystal at rev-vdW-DF2's lattice (a = 3.149 Å), and is 6.7 Å thick, with its lowest 50% of atoms held. In rev-vdW-DF2's tests of this slab with Cl, CO and an adatom, a finer k-mesh than the energies' moved an energy of adsorption by up to 0.03 eV (1.5%), a wider cell (where the site was the same) by 0.02 eV (0.8%), and more held layers by 0.02 eV (0.9%), where the percentages are of those energies' mean size. ", "method": "Plane-wave PAW DFT in our DFT code. rev-vdW-DF2 made the structures and vibrations, from starts that learned potentials proposed, and r²SCAN+rVV10, optB88-vdW and RPBE are single points on those structures. optB88-vdW is close kin to rev-vdW-DF2, so their agreement shows little. RPBE has no dispersion, so it binds large fragments too weakly, to the slab and to each other. A star marks what is adsorbed. Energies are electronic, with no zero-point energy unless they say so. PET-MAD ran with D3 dispersion. The slab is Mo100, with its lowest 50 atoms held, in a cell of 1.75 nm² by 27.5 Å, with a dipole correction. Its k-mesh is 2×2 shifted for structures and 3×3 for energies, which are extrapolated from a Gaussian smearing of 0.2 eV. Each energy had a search for lower electronic states. rev-vdW-DF2's also tested for a magnet, and the other methods have spin only where it found one. In a bond or a structure the slab's atoms are marked (s) and the layer's (l), and z is from the slab's highest atom under the layer alone. Atoms count as bonded within 1.22 times the sum of their covalent radii plus 0.1 Å, and hollows of different stacking aren't told apart. Wavenumbers are with the slab held still, so by the reduced mass the stretch of a bond to one of its atoms is too low, by up to about half where that atom is much the lighter. The layer is held still too, so the stretch of a heavy atom's bond to one of its light atoms can be several times too low. The layer's copies are spectators, and whatever the equation names is added to them. Every structure has that same count, which stay whole on the slab but are arranged anew, and its energy is taken against the layer alone, as its own search arranged it, which needn't be the lowest way. What is added can squeeze the spectators into the rest of a small cell, which can cost more than on a wide face at this coverage. Only a metal atom that is added, bare or in a complex, may bond to spectators, and not if one of its ligands is their like. Any other bond to one counts as another species, and so as another step. Whether such a layer would form, or last at a process's temperature, isn't tested here. Each reactant and product is at its lowest found, in a cell of its own with the whole layer. But Mo(CH2CHCH2)Cp(CO)2* was sought by landing the free molecule, so a lower form may lie behind a barrier. A path may pass through such a form, and the values still count from the given one.", "the_layer_alone_in_rev-vdW-DF2": {"copies_by_their_bonds": {"N to 3 Mo": 11, "N to 4 Mo": 5}}, "search": "The learned potential PET-MAD began 32 scans, tried tops in 128 further arrangements of the spectators, and refined the lowest. DFT tried 2 of its lowest paths, and a lower one may exist. Moves between sites, of the spectators too, are taken to be faster than the step.", "known_errors": ["Against 15 barriers of small molecules on Ru, Rh, Ir and NiAl, derived from measurements (three are those of functionals that match molecular beams, one of them RPBE), the mean absolute error was 0.41 eV (46% of the mean size) in rev-vdW-DF2, 0.50 (55%) in r²SCAN+rVV10, 0.35 (39%) in optB88-vdW and 0.16 (18%) in RPBE. On average rev-vdW-DF2 put the 7 from the gas 0.56 eV (77%) too low, the 5 splittings on the surface 0.29 eV (31%) too low and the 3 recombinations 0.28 eV (22%) too high. In rev-vdW-DF2, 29 differences between them of over 0.2 eV (0.87 on average) were 58% off, and 86% had the right sign. So rev-vdW-DF2 missed our pass mark (0.2 eV and 25%, with differences under 50% off and 85% right in sign). RPBE met it. Trends between faces are barely tested. No measured case had a halogen, a precursor or a large ligand, or was on Mo or a silicide.", "In all 26 whole reactions that were checked against tabulated enthalpies (of metal halides, carbonyls and RuO₄), all four methods put the way from the gaseous precursor to the film too far uphill, by a mean 1.6 to 1.9 eV a molecule (47% to 57% of the mean size). Their spread doesn't show this error, and how it's shared among the steps is unknown.", "That check is of clean faces. Among spectators only two values were checked, water's binding among O on Ru and CO's barrier to burning among O on Rh (with 0.44 of a layer, against the measured 0.5), and the mean absolute error was 0.18 eV (20% of the mean size) in rev-vdW-DF2, 0.33 (37%) in r²SCAN+rVV10, 0.18 (21%) in optB88-vdW and 0.27 (30%) in RPBE. These are too few for a pass.", "A lower arrangement may exist. A fragment that is no step's reactant has seldom had such a start.", "Of 161 random states and tops on covered faces, a search twice as long from another seed found one lower by over 0.1 eV for 29 (18%), by 1.12 eV at most, and only a higher one for 25. It found one for 1 of the 2 that had none.", "In 14 random cases with no spin in the narrower cells, VASP's r²SCAN+rVV10 gave the saddles' heights over their two ends within 0.008 eV of this program's on average (1.0% of their mean size), and 0.04 eV at worst."], "outcome": "The top is a saddle that was converged on DFT's forces, with a negative curvature along its mode. DFT relaxations from its two sides gave the structures before and after it. Those could stop at 0.05 eV/Å, so either may be a shelf and no true minimum.", "top_above_the_reactants_eV": {"covered": {"rev-vdW-DF2": 2.87, "r²SCAN+rVV10": 3.04, "optB88-vdW": 2.82, "RPBE": 2.58, "range": "0.46 eV, 16% of their mean size (0.22 eV without RPBE)"}, "clean": {"rev-vdW-DF2": 1.44, "r²SCAN+rVV10": 1.61, "optB88-vdW": 1.37, "RPBE": 1.63}}, "top_above_the_free_molecule_eV": {"covered": {"r²SCAN+rVV10": -0.54, "optB88-vdW": 0.13, "RPBE": 3.13, "signs": "differ"}, "clean": {"rev-vdW-DF2": -3.73, "r²SCAN+rVV10": -4.14, "optB88-vdW": -3.48, "RPBE": -0.7}}, "entrance": "PET-MAD pressed the molecule through the layer onto the slab and lifted it off in several ways, and DFT relaxed only the highest point of the lowest one or two, with the height of its centre held and springs that keep its bonds from stretching far, which can raise it. A point whose layer then moved by over 0.8 Å is passed over, so the easiest way in may be lower. It lay 4.3 Å from the slab, and at -0.26 eV against the free molecule in rev-vdW-DF2. So no clear barrier over the gas was seen, but the potential may hide one further in.", "rates": {"about": "By transition-state theory, at kT/h over the highest in free energy of the top and the two sides, with no tunnelling, diffusion or count of equivalent paths. Where two fragments meet, a constant is per site, and is to be multiplied by both coverages. The adsorbate's atoms vibrate harmonically on a rigid slab, with imaginary modes and those under 50 cm⁻¹ raised to that, which understates the entropy of what is loosely bound. They leave out the layer's own vibrations and the entropy of its arrangements. The products apart have no energy here, so no rise to them is counted.", "°C": [200, 300, 400], "forward": {"rev-vdW-DF2_zero_point_change_to_the_top_eV": -0.16, "rev-vdW-DF2_prefactor_over_the_top_at_300_°C_per_s": "4.9e+13", "log10_rate_constant_per_s": {"rev-vdW-DF2": [-15.2, -10.1, -6.5], "r²SCAN+rVV10": [-17.1, -11.6, -7.8], "optB88-vdW": [-14.7, -9.7, -6.1], "RPBE": [-12.2, -7.6, -4.3], "range": [4.9, 4.0, 3.5], "range_without_RPBE": [2.4, 1.9, 1.7]}}, "from_the_gas": {"about": "Of an ideal gas that is trapped at every collision, and then either leaves or takes this step, on 15 sites a nm². It assumes a free way to where the path begins, which may be a ready hole in the layer, so the real chance may be orders of magnitude lower.", "collisions_per_site_and_s_at_10_Pa": [5000.0, 4600.0, 4200.0], "log10_chance_per_collision_if_the_way_in_is_free": {"rev-vdW-DF2": [-3.6, -4.2, -4.6], "r²SCAN+rVV10": [-0.2, -1.0, -1.8], "optB88-vdW": [-6.8, -6.8, -6.8], "RPBE": [-38.8, -33.3, -29.3], "range": [38.6, 32.3, 27.5], "range_without_RPBE": [6.6, 5.8, 5.0]}}}, "in_rev-vdW-DF2": {"apart": {"Mo(CH2CHCH2)Cp(CO)2*": "Mo to 4 Mo; C to 2 Mo; C to 1 Mo; C to 3 Mo (×3); H to 1 Mo; O to 2 Mo; O to 1 Mo"}, "along_the_path": {"before": {"eV_against_the_top_on_the_structures_mesh": -2.68, "parting_Mo1–C14_Å": 2.36, "bonded": "Mo to 4 Mo; C to 1 Mo (×2); C to 3 Mo (×3); H to 1 Mo; O to 1 Mo; O to 2 Mo"}, "top": {"eV_against_the_top_on_the_structures_mesh": 0.0, "parting_Mo1–C14_Å": 3.36, "bonded": "Mo to 4 Mo; C to 1 Mo (×2); C to 3 Mo (×3); H to 1 Mo; O to 1 Mo; O to 2 Mo"}, "after": {"eV_against_the_top_on_the_structures_mesh": -1.67, "parting_Mo1–C14_Å": 7.73, "bonded": "Mo to 4 Mo; C to 1 Mo (×2); C to 3 Mo (×3); H to 1 Mo; O to 1 Mo"}}, "at_the_top": {"bonds_to_the_slab_Å": {"Mo1–Mo(s)": [2.65, 2.82, 2.98, 3.17], "C2–Mo(s)": [2.34], "C5–Mo(s)": [2.28], "C7–Mo(s)": [2.34, 2.41, 2.55], "H8–Mo(s)": [2.17], "C20–Mo(s)": [2.12, 2.3, 2.39], "O21–Mo(s)": [2.21], "C22–Mo(s)": [2.13, 2.28, 2.29], "O23–Mo(s)": [2.1, 2.35]}, "own_bonds_Å": {"Mo1–C5": 2.19, "C2–C5": 1.49, "Mo1–H6": 2.01, "C5–H6": 1.18, "C5–C7": 1.49, "C10–C12": 1.4, "C12–C14": 1.43, "C14–C16": 1.43, "C10–C18": 1.43, "C16–C18": 1.4, "Mo1–C20": 2.03, "C20–O21": 1.27, "Mo1–C22": 2.01, "C22–O23": 1.35}, "bader_charge_e": -3.03, "bader_charges_e": {"Mo1": 0.93, "C2": -0.24, "C5": -0.33, "C7": -0.4, "C10": -0.08, "C12": -0.1, "C14": -0.14, "C16": -0.09, "C18": -0.08, "C20": -0.0, "O21": -1.08, "C22": -0.24, "O23": -1.05}, "work_function_eV": {"the_layer_alone": 3.08, "with_it": 4.16}, "wavenumbers_cm-1": "45i 54 71 98 113 128 136 150 159 200 240 257 292 299 335 343 352 369 375 399 435 445 489 514 519 557 576 586 601 613 646 678 691 748 761 820 840 865 901 958 973 976 982 1018 1021 1032 1081 1118 1141 1174 1214 1222 1239 1244 1325 1332 1389 1394 1433 2184 2680 2836 2904 2973 3094 3099 3114 3127 3135", "to_the_nearest_spectators_Å": ["H3–H(l) 1.93", "O21–N(l) 2.51", "C22–N(l) 2.60"], "structure_Å": "Mo1 0.00 0.00 2.02; C2 -0.27 -3.02 2.14; H3 -0.63 -3.83 2.82; H4 0.76 -2.76 2.45; C5 -1.18 -1.84 2.14; H6 -1.21 -1.17 3.11; C7 -2.58 -2.13 1.70; H8 -2.85 -3.19 1.95; H9 -3.32 -1.48 2.21; C10 3.40 2.62 5.29; H11 4.24 2.54 5.97; C12 3.17 1.83 4.16; H13 3.79 1.00 3.82; C14 1.95 2.26 3.55; H15 1.61 2.01 2.55; C16 1.42 3.32 4.35; H17 0.47 3.83 4.19; C18 2.31 3.55 5.41; H19 2.20 4.29 6.20; C20 -0.80 1.79 1.49; O21 -0.71 2.86 2.18; C22 1.86 0.08 1.27; O23 3.16 0.10 1.64; Mo(s) -1.27 -1.39 -0.09; Mo(s) -2.12 1.16 -0.03; Mo(s) 1.42 -1.39 -0.20; Mo(s) 0.61 1.24 -0.24; Mo(s) -0.12 -3.91 -0.01; Mo(s) -2.79 -3.93 -0.09; Mo(s) -3.98 -1.34 -0.09; Mo(s) -0.54 3.76 0.17; Mo(s) 3.25 1.30 -0.09; Mo(s) 4.15 -1.30 0.03; H(l) -1.44 -5.35 1.96; N(l) -1.94 4.83 1.23; N(l) 2.71 -2.37 1.14"}}, "notes": ["On the clean face, the reactants are still whole on both sides of the saddle, so it only changes how they're bound. ", "In RPBE the reactant lies above the free molecule at this structure, so barriers and rates from that state mean little there."], "doubts": ["Some of these results are doubtful; see the notes after them."], "notes_on_the_results": {"doubts": ["On PET-MAD 19 of 112 starts of Mo(CH2CHCH2)Cp(CO)2* on the clean face broke up, so it may split as it lands. Its state is only the lowest that stayed whole."]}, "run_times": ["a search for a fragment's layers with the learned potential PET-MAD (158 atoms): 1,638 s on 16 vCPUs (AMD EPYC).", "anneals by molecular dynamics, and relaxations with a learned potential, and not DFT (132 atoms): 91 s on one shared H100.", "relaxations with a learned potential, and not DFT (132 atoms): 2 s on one shared H100.", "rev-vdW-DF2 relaxation of a slab in our DFT code, 5 runs (132 atoms): 108 to 275 s each on 16 vCPUs (AMD EPYC, Intel Xeon).", "rev-vdW-DF2 single point on a slab in our DFT code, with a search for lower electronic states, 2 runs (132 atoms): 95 to 400 s each on 16 vCPUs (AMD EPYC).", "a search for a fragment's poses with the learned potential PET-MAD (123 atoms): 1,533 s on 16 vCPUs (AMD EPYC).", "a search for a step's saddles with the learned potential PET-MAD, 2 runs (123 to 155 atoms): 3,701 to 5,566 s each on 16 vCPUs (AMD EPYC).", "a search for a fragment's poses among spectators with the learned potential PET-MAD (155 atoms): 2,896 s on 16 vCPUs (AMD EPYC).", "rev-vdW-DF2 search for a saddle and its ends in our DFT code, with the learned potential PET-MAD choosing the steps (155 atoms): 5,692 s on 16 vCPUs (Intel Xeon).", "a run of our DFT code that needed more memory, 2 runs (132 to 155 atoms): 272 to 400 s each on 16 vCPUs (AMD EPYC).", "rev-vdW-DF2 single point on a slab in our DFT code, with a search for lower electronic states, 2 runs (132 to 155 atoms): 460 to 648 s each on 32 vCPUs (Intel Xeon).", "r²SCAN+rVV10 single point on a slab in our DFT code, with a search for lower electronic states, 2 runs (132 to 155 atoms): 609 to 1,750 s each on 16 vCPUs (AMD EPYC, Intel Xeon).", "optB88-vdW single point on a slab in our DFT code, with a search for lower electronic states, 2 runs (132 to 155 atoms): 213 to 460 s each on 16 vCPUs (AMD EPYC, Intel Xeon).", "RPBE single point on a slab in our DFT code, with a search for lower electronic states, 2 runs (132 to 155 atoms): 140 to 309 s each on 16 vCPUs (AMD EPYC, Intel Xeon).", "rev-vdW-DF2 force constants of an adsorbate by finite differences in our DFT code, 4 runs (155 atoms): 1,479 to 5,990 s each on 16 vCPUs (AMD EPYC, Intel Xeon)."]}